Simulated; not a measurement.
{"material": "amorphous B₅₅C₂₈H₁₇ at 2.052 g/cm³", "nominal_atomic_percent": {"B": 55.0, "C": 28.0, "H": 17.0}, "how_its_cells_were_made": "Learned potentials (NEPs) cooled 6 melts of about 112 atoms (starting temperature 3000 to 3300 K) at 26 to 450 K/ps, at the stated density. Of several coolings of each, the amorphous one of lowest energy was annealed by the learned potential PET-MAD. The amorphous ones were 6 from NEP89. VASP, in r²SCAN+rVV10 without spin, then relaxed each glass's atoms at 0 K. Springs hindered gas molecules from forming while it was hot. The density is an input. So fast a quench leaves far more dangling bonds than a real film has, and the composition may really crystallise or unmix.", "cell": "Number 6 of 6. One cell's values scatter about the glass's.", "atoms_in_the_cell": {"B": 62, "C": 32, "H": 20}, "structure": {"method": "A learned potential's quench, last relaxed in r²SCAN+rVV10 by our DFT code.", "cubic_cell_side_angstrom": 9.545, "positions_angstrom": {"B": [[0.12, 3.68, 8.25], [7.05, 3.29, 4.87], [0.57, 1.1, 7.04], [5.32, 8.33, 1.42], [7.97, 8.21, 9.25], [4.7, 7.39, 2.71], [5.56, 3.95, 7.06], [1.18, 3.91, 6.84], [9.38, 8.15, 7.91], [9.28, 1.07, 0.06], [6.5, 0.9, 0.57], [0.82, 9.03, 9.21], [5.88, 3.22, 9.38], [7.79, 8.41, 7.26], [2.89, 7.04, 2.79], [3.13, 7.47, 8.04], [5.14, 5.23, 4.61], [7.26, 6.27, 3.05], [5.75, 6.74, 7.4], [3.85, 8.49, 6.93], [9.04, 4.29, 6.71], [2.35, 7.37, 5.03], [6.85, 9.37, 8.61], [0.66, 1.97, 1.2], [3.23, 3.04, 4.37], [3.95, 6.34, 5.4], [5.46, 1.5, 1.98], [3.43, 4.86, 4.44], [5.42, 6.98, 4.42], [8.35, 1.5, 6.95], [2.09, 8.18, 6.73], [3.06, 2.72, 2.54], [6.23, 7.65, 9.51], [4.21, 5.87, 8.18], [1.33, 2.47, 7.88], [2.44, 0.15, 8.82], [4.85, 5.37, 0.49], [6.86, 5.03, 9.0], [2.19, 4.06, 3.49], [0.79, 5.04, 1.58], [2.7, 6.45, 9.33], [2.21, 2.11, 9.31], [3.29, 5.39, 2.61], [1.49, 0.69, 0.57], [9.46, 4.7, 0.11], [0.32, 3.44, 5.35], [5.15, 9.19, 9.28], [2.36, 4.25, 1.71], [9.45, 1.71, 5.54], [4.62, 2.72, 3.3], [1.12, 3.54, 0.69], [0.88, 6.26, 0.22], [8.1, 3.13, 7.65], [8.26, 2.93, 5.91], [3.14, 8.89, 5.41], [8.01, 6.89, 0.84], [1.49, 2.31, 6.12], [3.9, 7.76, 4.33], [3.22, 3.2, 0.6], [8.31, 4.25, 1.66], [1.91, 1.46, 2.39], [2.32, 6.07, 1.37]], "C": [[1.9, 0.47, 3.54], [7.11, 2.57, 3.41], [2.61, 0.61, 4.72], [2.86, 1.91, 5.38], [3.82, 9.08, 8.41], [5.74, 5.97, 3.1], [6.85, 7.37, 6.54], [6.63, 7.57, 5.21], [5.86, 1.69, 3.41], [7.92, 7.44, 2.31], [6.7, 3.68, 8.13], [4.25, 4.31, 7.92], [6.4, 2.46, 1.09], [8.33, 5.47, 3.83], [9.38, 4.73, 2.95], [5.21, 0.23, 1.25], [0.05, 7.58, 9.34], [9.28, 1.97, 8.25], [5.75, 3.97, 5.45], [5.78, 6.22, 8.92], [4.67, 3.74, 4.42], [1.6, 7.45, 3.64], [7.94, 0.22, 0.35], [1.02, 8.81, 3.35], [1.08, 9.19, 7.53], [7.97, 5.3, 0.5], [7.32, 3.06, 2.0], [0.68, 4.05, 3.89], [4.29, 6.89, 6.89], [4.46, 3.9, 9.43], [4.78, 5.65, 2.07], [7.29, 0.34, 7.14]], "H": [[1.61, 5.79, 8.76], [6.41, 0.45, 6.49], [9.28, 1.03, 4.59], [8.03, 1.94, 3.52], [1.95, 4.81, 6.8], [0.55, 1.98, 2.45], [7.35, 8.36, 2.43], [0.15, 8.94, 4.02], [1.72, 6.98, 6.17], [8.64, 5.41, 6.64], [7.92, 4.73, 4.51], [7.26, 8.31, 4.71], [3.66, 1.81, 6.12], [8.85, 6.17, 4.5], [3.33, 3.91, 7.5], [7.93, 9.35, 1.35], [8.9, 7.59, 2.74], [0.64, 8.82, 2.33], [0.85, 6.69, 3.5], [5.73, 0.94, 4.19]]}}, "density": {"method": "It's an input.", "g_per_cm3": 2.05}, "pressure": {"method": "The static pressure at that density, in r²SCAN+rVV10 by our DFT code.", "known_error": "It was within 1.5 GPa of VASP's in 19 films. It depends on the quench, and isn't a prediction of a deposited film's stress.", "gpa": -0.5}, "thermal_conductivity": {"method": "Calculated by the harmonic theory of Allen and Feldman, in r²SCAN+rVV10 without spin, by our plane-wave PAW DFT code. That relaxed the cell's atoms again at its volume, to 0.003 eV/Å, and found its force constants by perturbation theory, at 500 eV and the k-point (¼, ¼, ¼). They were interpolated to 4×4×4 wavevectors. The long-ranged forces of the Born charges are left out in this cell, where the filled and empty levels at that k-point, which may be a defect's, lie within 0.5 eV, and the levels there are smeared by 0.05 eV. A mode's diffusivity sums its couplings to the others by the heat flux, and we gave that sum's delta function a Gaussian's standard deviation of 2.2 meV, which is four spacings of the lower half of the modes. The modes have Bose–Einstein statistics, and the structure is frozen at every temperature. Anharmonicity, the long free paths of sound waves, any electrons' heat and a film's interfaces are left out.", "known_error": "It failed its check, and can read far too low. For 17 films of silicon nitride, silicon and carbon at room temperature, it gave a median 0.7 of the measured value, and 0.4 to 1.0 for eight in ten. It told them apart no better than one constant does. Hydrogenated silicon came out at a third of the measured value, and a bulk diamond-like carbon at under a tenth. Three carbon films read 0.8 to 1.5 at room temperature, and 0.4 to 0.9 at 100 K.", "cautions": ["Some of these results are doubtful; see the notes after them."], "at_300_k_w_per_m_k": 1.24, "along_x_y_and_z_at_300_k_w_per_m_k": [1.26, 1.09, 1.36], "by_temperature_w_per_m_k": {"100 K": 0.389, "150 K": 0.655, "200 K": 0.891, "250 K": 1.09, "300 K": 1.24, "400 K": 1.45, "500 K": 1.59, "600 K": 1.67}, "notes_on_the_results": {"cautions": ["In this cell, halving or doubling the Gaussian changes the value at 100 K by 27%."]}}, "run_times": ["r²SCAN+rVV10 relaxation, perturbation theory and Allen–Feldman sums in our DFT code (114 atoms): 375 s on 16 vCPUs (AMD EPYC)."]}